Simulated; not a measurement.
{"film": "amorphous In–Zn oxide (In:Zn = 1:3)", "defect": "one added Cl", "series": "Added Cl atoms in amorphous In–Zn oxide (In:Zn = 1:3), from site to site", "method": "Plane-wave PAW DFT in our DFT code, at the one k-point (¼, ¼, ¼) and at the film's own fixed lattice. r²SCAN found the structures, with the middle of a smooth cutoff at 330 eV in the searches and then at 540 eV. HSE06, DD-PBE0 and HISS are single points at those structures, at 510 eV. DD-PBE0 has 1/ε∞ = 0.252 of exact exchange, by the film's calculated ε∞, and HISS is a double range-separated hybrid. An even number of electrons was relaxed without spin, and then tested for a lower magnetic state in r²SCAN, but not in the hybrids. \"HSE06, relaxed\" is no single point, but has each structure converged again in HSE06. At each charge DFT relaxed starting structures about the site. Where a first round of those gave a form of the wanted sort, with an even number of electrons, a learned potential proposed more. The lowest form of that sort was taken, which needn't be the lowest in the cell. Where hops were searched, it then settled, step by step, into any lower minimum that it reaches with its charge kept, either over less than 0.2 eV or, if that minimum is no hop away, by a way no higher than its lowest hop. The film wasn't annealed about it. Only the ion Cl⁻ was searched, between the film's atoms or in the place of an O that it pushes out. The first starts lay within about 3.5 Å of the chosen O, and were followed wherever they relaxed to. A formation energy has the Fermi level at the same method's conduction edge, counts Cl from ½Cl₂ at rest, and has Kumagai and Oba's correction for a charge's images. The edges are from a 2×2×2 mesh through Γ. Electrons that spread over more than a quarter of the atoms are the band's, and give no value. Atoms' charges and spins, lengths and harmonic wavenumbers are r²SCAN's, the last with all but the defect's own atoms held. A free energy adds the ideal gases, those atoms' modes and an O₂'s spin states, less the chosen O's three modes for each O of the film that those atoms include or replace, and no other change in the film's vibrations or edges. To see whether the glass itself had relaxed, each of r²SCAN's forms was undone and relaxed, which can miss a gain. A form one hop away wasn't, and may include one. It's the end of a hop that was recorded, and others may end lower. In, Ga and Zn count as bonded to O, F or N within 2.65, 2.35 and 2.5 Å, and to Cl within 0.35 more. Two anions are bonded within 2.1 Å, or 2.3 with Cl. A metal's count of O leaves out an added O₂. Its bond to O is broken or made if it passes that length by 0.15 Å on both sides. Coordinates are in Å from the middle of the defect's anions, or from the O that has most of a lone hole, as are a form's distances to the chosen site and to other forms. The film's change leaves out any atom that is added or taken out, with its bonds.", "film's_making": "The film is modelled by 7 cubic, periodic and stoichiometric cells of 153 atoms, with no surface and no hydrogen of their own. A learned potential cooled each from a melt, at 30 K/ps from 1,900 to 700 K, at no pressure. Most compositions were cooled more slowly, but those like this one then tend to crystallise. 3 more of this film's cells were dropped for beginning to crystallise. r²SCAN relaxed the cells to zero pressure, though a cube keeps a shear stress of about 1 GPa, and aged them: it put a vacancy (neutral, and +2) or a proton at each O, or a hydride beside each metal atom, relaxed, undid that and relaxed again, and kept any form that was over 0.04 eV lower with no O–O or metal–metal bond. A wider search can still find lower ones. A sputtered or ALD film isn't made so, and its structure may differ.", "known_errors": "At 30 sites of ten such defects in three compositions, r²SCAN's search was repeated with up to twice the starts and other random shakes. Of their 55 forms, 51 kept their energy within 0.05 eV. The other four differed by 0.3 to 0.5 eV (20 to 35% of r²SCAN's mean gap), two each way, so a search can miss a lower form. In cells four times as large, relaxed again in r²SCAN at the lower cutoff and with no new search, 55 formation energies moved by 0.13 eV, and 39 levels by 0.12 (root mean squares; both about 9% of that gap). Those of charged added O, of two holes and of two trapped electrons moved by up to 0.5. At the same structures, 16 r²SCAN levels differed in VASP by 0.04 eV, and 47 formation energies by 0.08 (root mean squares; 3 and 6% of that gap).", "lab_check": "No energy or level of this defect in an amorphous film was compared with a measurement, so those and their trends with composition are unchecked. In crystals, the enthalpies of making ZnCl₂, GaCl₃ and InCl₃ from their metals' oxides and Cl₂, with O₂ given off, were compared with measured ones, at 298 K and with r²SCAN's harmonic modes. HSE06's were 0.06 eV off for each Cl (a root mean square; 25% of these small enthalpies), within our bar of 0.2 eV, r²SCAN's 28%, DD-PBE0's 24% and HISS's 9%. HSE06's changes between metals were off by 12% of the measured changes, within our bar of 50%. None has dispersion, which would lower these open crystals, so errors may cancel there. HSE06's gap of amorphous InGaZnO₄ is 21% under measured ones, and DD-PBE0's and HISS's are 8 to 9% over.", "cell": {"atoms": "In18 Zn54 O81", "side_Å": 12.46, "film's_density_g/cm³": 6.03}, "site": "cell 6, site 104, an O that was chosen at random, apart from its cell's others", "cell's_gap_eV": {"r²SCAN": 0.94, "HSE06": 2.08, "DD-PBE0": 2.78, "HISS": 2.96, "HSE06, relaxed": 2.11}, "calculated_static_permittivity_in_the_correction": 13.3, "charges": [{"charge": "−1", "starting_structures": "54", "it_is": "a chloride ion", "its_anions": [{"atom": "Cl", "its_metals_(and_how_many_O_each_has)": "Zn at 2.33 Å (3 O), Zn at 2.51 Å (3 O), Zn at 2.52 Å (4 O), Zn at 2.82 Å (4 O)", "Bader_charge_e": -0.68}], "from_the_chosen_site_Å": 4.14, "film's_change": {"furthest_move": "O by 3.08 Å", "move_over_0.5_Å": "6 O, 6 Zn and 1 In", "bonds_broken": "3 In–O and 9 Zn–O", "bonds_made": "6 In–O and 9 Zn–O"}, "atoms_within_3.5_Å_xyz": "Cl 0.00 0.00 0.00; Zn 0.39 0.36 -2.26; Zn 1.61 -1.79 0.70; Zn -2.46 0.42 0.33; Zn -0.15 2.08 1.91; O -1.75 0.99 2.05; O 0.44 -2.98 -0.10; O 2.96 -0.59 -0.10; O 1.70 1.45 2.08; O -2.72 -1.39 -0.46; O 1.26 2.07 -2.04; O -1.42 0.37 -2.89; In 2.91 1.47 -0.64; Zn -1.38 -0.83 2.99; O -2.58 2.15 -0.59; In -1.58 -3.05 0.36", "its_own_atoms'_wavenumbers_cm⁻¹": [248, 216, 159], "formation_energy_eV": {"r²SCAN": -0.52, "HSE06": -0.33, "DD-PBE0": -0.66, "HISS": -0.82, "HSE06, relaxed": -0.35}, "of_which_the_images'_correction_in_r²SCAN_eV": 0.09, "to_add_for_a_free_energy_eV": {"against": "1 bar of Cl₂"}}], "notes": ["At charge −1, this is the form into which it settled while its hops were searched, 0.19 eV under the first search's lowest in r²SCAN.", "At charge −1, the film doesn't go back once the defect is undone, but in r²SCAN stays 0.19 eV over where it began."], "note_on_the_runs": "A run of rough relaxations has up to four, with the time of all and the steps of the longest.", "run_times": ["rough r²SCAN relaxations of a search, in our DFT code, 19 runs (153 to 154 atoms): 80 to 1,099 s each on 4 vCPUs (AMD EPYC, Intel Xeon).", "relaxations with a learned potential, and not DFT (154 atoms): 6 s on one shared H100.", "r²SCAN relaxation and single point, in our DFT code, 5 runs (153 to 154 atoms): 130 to 491 s each on 8 vCPUs (AMD EPYC, AMD EPYC 9755, Intel Xeon).", "single points in HSE06, DD-PBE0, HISS, with the search for lower states, in our DFT code, 2 runs (154 atoms): 36 to 54 s each on one H100.", "HSE06 relaxation and single point, in our DFT code, 2 runs (154 atoms): 19 to 20 s each on one H100.", "r²SCAN force constants by finite differences, in our DFT code, 3 runs (153 to 154 atoms): 202 to 270 s each on 8 vCPUs (AMD EPYC, AMD EPYC 9755).", "the molecule Cl₂ in each method, with its modes, in our DFT code (2 atoms): 154 s on 8 vCPUs (AMD EPYC).", "rough r²SCAN relaxations of a search, in our DFT code (153 atoms): 47 s on 8 vCPUs (AMD EPYC).", "single points in HSE06, DD-PBE0, HISS, with the search for lower states, in our DFT code (153 atoms): 36 s on one H200.", "HSE06 relaxation and single point, in our DFT code (153 atoms): 17 s on one H200.", "single points in r²SCAN, HSE06, DD-PBE0, HISS, with the search for lower states, in our DFT code (153 atoms): 91 s on one H200.", "single points in HSE06, with the search for lower states, in our DFT code (153 atoms): 29 s on one H200."]}